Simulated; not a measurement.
{"formula": "NiRh2Pd", "space_group": "P4/mmm", "property": "Bader charges", "method": {"name": "r²SCAN, with Bader's analysis of the density", "program": "our DFT code", "known_error": "In our tests on over 100 crystals, our DFT code's and VASP's mean charges of an element differed by 0.01 e in the median, and by about 0.3 e at most, in perchlorates, where our DFT code's match a calculation with all the electrons."}, "notes": ["A Bader charge is not an oxidation state: in a salt it's usually smaller, and in an alloy it also counts how the atoms share the space.", "Our own script averages the atoms' charges, and gives any maximum of the density on a bond between two like atoms of a non-metal or metalloid to those atoms.", "Electrons between the atoms, as in an electride, count as an atom's unless the density has a maximum there.", "The remaining notes are on the crystal's structure and ground state.", "r²SCAN can give a metal moments that are too large, or that the real one lacks, and can choose the wrong order."], "caution": "The crystal's structure or ground state is in some doubt; see the notes after the results.", "structure": {"cell": {"a": 2.666, "c": 7.589}, "sites": [["Ni", "1a", 0, 0, 0], ["Rh", "2h", 0.5, 0.5, 0.233], ["Pd", "1b", 0, 0, 0.5]], "relaxed_in": "r²SCAN", "starting_structure": "a calculated one from the Alexandria database"}, "values": {"mean_charges_e": {"Ni": 0.23, "Rh": -0.08, "Pd": -0.07}, "mean_basin_volumes_Å3": {"Ni": 10.5, "Rh": 14.6, "Pd": 14.4}}, "ground_state": {"method": "r²SCAN", "program": "our DFT code", "energy_above_hull_meV_per_atom": 75, "magnetic_order": "ferromagnetic", "kind_of_order_is_decided_in_this_method": false}, "notes_on_the_results": {"notes": ["The remaining notes are on the crystal's structure and ground state.", "The magnetic order is undecided, since the lowest states are too close to rank with confidence.", "The ground state leaves out spin–orbit coupling, which is strong on Rh, and can change or remove the moments, and with them the order and any gap."]}, "run_times": {"this_property": ["Our DFT code, r²SCAN single point with Bader charges (4 atoms, 3,888 k-points, spin-polarised): 2.8 min on 4 vCPUs (Intel Xeon)."]}}